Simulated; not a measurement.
{"formula": "Na2PuSnCl8", "space_group": "P2/m", "property": "refractive index and optical absorption", "method": {"name": "r²SCAN+rVV10 by independent particles, moved to HSE06's gap, without excitons, local fields, phonons or spin–orbit coupling", "program": "dft", "known_error": "We have no test on magnets, and in our tests on 54 other crystals with direct gaps over 1.2 eV, it missed the refractive index measured below the gap by 3% on average."}, "notes": ["In a magnet one shift for all transitions is crude, and those within an ion's own shell, which colour many such crystals, are missing. With Pu, spin–orbit coupling could lower the edge by anything from almost nothing to about 1.2 eV, and no value from this spectrum is corrected for that. If p, d or f levels of Pu form a band edge, spin–orbit coupling mixes them, which can brighten a weak or forbidden transition, though not one that parity forbids, and can shrink the spread between polarisations. r²SCAN+rVV10 misplaces the f levels of Pu, so the transitions from or to them are unreliable.", "Spin–orbit coupling, which is left out, splits a partly filled f shell, and may change the gap and this spectrum markedly.", "The onsets share the error of HSE06's gap. We have no test on such magnets, and in our tests on four magnetic dioxides of actinides HSE06 missed the measured gap by 0.3 eV on average.", "The remaining notes are on the crystal's structure and ground state.", "A partly filled 5f shell has several states in r²SCAN, and a calculation can end in one that is up to 0.1 eV per atom above the lowest, with another gap and another ranking of the magnetic orders.", "r²SCAN puts the filled 5f levels of plutonium too high and the empty ones too low, so the real gap may be much wider than r²SCAN's, as it was by 1.5 to 2 eV in our tests of three dioxides.", "r²SCAN+rVV10 can choose the wrong magnetic order, or give one to a crystal that really has none."], "caution": "Some of these results are doubtful; see the notes after them.", "structure": {"cell": {"a": 6.174, "b": 8.402, "c": 6.348, "beta": 92.06}, "sites": [["Na", "2i", 0, 0.255, 0], ["Pu", "1g", 0.5, 0, 0.5], ["Sn", "1h", 0.5, 0.5, 0.5], ["Cl", "2m", 0.2393, 0, 0.166], ["Cl", "2n", 0.2373, 0.5, 0.1627], ["Cl", "4o", 0.2684, 0.2397, 0.6506]], "relaxed_in": "r²SCAN+rVV10", "starting_structure": "a calculated one from the Alexandria database"}, "values": {"refractive_index_at_long_wavelengths": 4.18, "electronic_permittivity": 17.5, "refractive_index_at_589_nm": 1.95, "refractive_index_at_589_nm_by_polarisation": {"along b": 1.88, "at 28° from c": 1.96, "at 30° from a": 2.01}, "birefringence_at_long_wavelengths": 3.999, "birefringence_at_589_nm": 0.132, "abbe_number": null, "onset_of_direct_absorption_at_1_per_μm_eV": 0.17, "onset_above_band_gap_eV": 0.01, "onset_of_direct_absorption_at_10_per_μm_eV": 0.31, "direct_absorption_at_589_nm_per_μm": 0.81, "efficiency_of_an_ideal_solar_cell_0.5_μm_thick_by_direct_absorption_percent": 0.3}, "ground_state": {"method": "r²SCAN+rVV10", "program": "dft", "energy_above_hull_meV_per_atom": 94, "magnetic_order": "antiferromagnetic"}, "notes_on_the_results": {"notes": ["Every transition is moved down by 0.02 eV, which makes the least direct gap 0.17 eV, as in HSE06. That is also its band gap.", "The transition across r²SCAN+rVV10's least direct gap is weak: its Kane energy 2|p|²/m is 0.08 eV, as a mean over polarisations. No transition at that point up to 3.0 eV higher has a mean Kane energy of 1 eV.", "Some polarisation reaches 1 per μm at 0.17 eV, but from 1.04 to 1.83 eV none does, and only at 1.96 eV do they all. The first polarisation lies along b and the last along b, 0° apart. In between, the strongest absorption falls back to 0.02 per μm, at 1.74 eV.", "Up to 7 eV, the mean ε₂, smoothed by 0.1 eV, has peaks of 19 at 0.3 eV, 0.72 at 2.9 eV, 1.9 at 4.2 eV and 3.2 at 5.0 eV.", "Light of 589 nm lies above the direct gap, so the index there is the real part of a complex one, which we haven't tested and which can change fast with the wavelength. The mean index rises by 0.0596 from 656 to 486 nm, for an Abbe number of 16.0, which doesn't count, since the crystal absorbs at or near those wavelengths.", "Sunlight (AM1.5G) offers 69.0 mA/cm² above the band gap of 0.17 eV, of which a film 500 nm thick on a mirror, with no reflection at its front, absorbs 38.2. With only the radiative loss of a perfect absorber with that gap, a film's efficiency would be 0.3%.", "Where absorption is strong near so narrow a direct gap, a small error in that gap changes the index greatly, even at long wavelengths. So the index, the permittivity and any birefringence may be far off.", "A weaker band lies below the main absorption, and the onset at 1 per μm may be either's.", "The remaining notes are on the crystal's structure and ground state.", "The ground state's moments on plutonium are the spins alone, without the orbital moments that spin–orbit coupling brings. The real moments on plutonium, and their order, may be quite different, or they may vanish."]}, "run_times": {"this_property": ["HSE06 single point with band energies, 4 runs (24 atoms, 12 k-points, bands at 5 k-points, spin-polarised): 19 to 37 min each on 32 vCPUs (Intel Xeon), summing to 99 min.", "PBEsol+U single point, 2 runs (24 atoms, 5 k-points, spin-polarised): 32 to 50 s each on 4 vCPUs (Intel Xeon).", "PBEsol+U search for the lowest filling of the orbitals (24 atoms, 5 k-points, spin-polarised, light settings): 3.9 min on 4 vCPUs (Intel Xeon).", "r²SCAN+rVV10 single point with independent-particle optics, 2 runs (24 atoms, 128 k-points, spin-polarised): 3.1 min (1 k-point for the optics, 55 empty bands) and 60 min (141 empty bands, k·p interpolation between the k-points) on 16 vCPUs (Intel Xeon).", "Together these used 70 vCPU-hours."]}}